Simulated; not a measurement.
{"formula": "K2LiGaF6", "space_group": "Fm-3m", "property": "point defect", "of": {"defect": "Li on Ga's site"}, "method": {"name": "r²SCAN supercell at one k-point, searched from several starting structures in PBEsol, relaxed in VASP, given its energies by single points in our DFT code, corrected for its size, and set against HSE06's band edges", "program": "VASP 6.6.1 for the supercells' structures, with our DFT code for their energies, our DFT code for the band edges and the permittivity, and pydefect 0.10.1 for the correction", "known_error": "This sort of defect wasn't checked systematically, but donors' levels deeper than 0.1 eV were 0.4 eV from measured ones on average, and anion vacancies' 0.6 eV, and localised holes were up to 0.8 eV too deep; formation energies were 0.5 eV off for Schottky and Frenkel pairs, nearly all in halides, and a like calculation of neutral oxygen vacancies was 0.8 eV off. All those tests but the oxygen vacancies' had VASP's energies for the supercells, and not our DFT code's. The cells weren't relaxed again in our DFT code, which would usually change the energies only slightly. A capture's relaxation and emission peak are more sensitive to that."}, "notes": ["The remaining notes are on the crystal's structure and ground state.", "The gap of a halide in r²SCAN is typically 25 to 35% too narrow, by our tests."], "caution": "Some of these results are doubtful; see the notes after them.", "values": {"host_band_gap_eV": 9.03, "stable_charges": [-1, -2], "further_charges_may_be_stable": true, "transition_levels": [{"charges": "-1/-2", "above_valence_band_eV": 4.19, "below_conduction_band_eV": 4.84, "kind": "hole localised at the defect"}], "formation_energy_with_fermi_level_at_valence_band_top_eV": {"-1": 3.34, "-2": 7.53}, "formation_energy_with_fermi_level_in_mid_gap_eV": -1.5, "growth_for_these_energies": {"favours_the_defect": "most", "chemical_potentials_from_elements_at_0_K_eV": {"Li": -5.25, "Ga": -9.87}, "in_equilibrium_with": ["F₂ gas at 1000 K and 1 bar", "solid LiF from the Materials Project", "solid KF from the Materials Project"]}, "opposite_growth": {"chemical_potentials_from_elements_at_0_K_eV": {"Li": -2.73, "Ga": 0.0}, "in_equilibrium_with": ["elemental Ga", "solid K₂GaF₅ (structure by analogy)", "solid KGaF₄ from the Materials Project"], "adds_to_formation_energy_eV": 7.35}, "unpaired_electrons": {"-1": 1, "-2": 0}, "capture_of_a_carrier": {"charge_before": -1, "captures": "electron", "zero_phonon_line_eV": 4.84, "relaxation_energy_eV": 2.78, "mean_phonon_energy_meV": 51, "huang_rhys_factor": 54.3, "classical_barrier_to_nonradiative_capture_eV": 0.38, "emission_peak_if_radiative_eV": 2.06, "emission_width_at_300_K_eV": 1.02}}, "structure": {"cell": {"a": 7.926}, "sites": [["K", "8c", 0.25, 0.25, 0.25], ["Li", "4a", 0, 0, 0], ["Ga", "4b", 0.5, 0.5, 0.5], ["F", "24e", 0.2604, 0, 0]], "relaxed_in": "r²SCAN", "starting_structure": "a calculated one from the Materials Project"}, "ground_state": {"method": "r²SCAN", "program": "our DFT code", "energy_above_hull_meV_per_atom": 0, "magnetic_order": "none"}, "notes_on_the_results": {"notes": ["Charges from +2 to −2 were calculated, in a supercell of 60 atoms whose images lie 9.7 Å apart. There, at one mean-value k-point, away from Γ, VASP relaxed 19 defect structures with PBEsol, and then, with r²SCAN, the best at each charge that the defect held. A relaxation stops, often at its first step in the second functional, once it is predicted to gain under 4 meV more in the first or 8 meV in the second, and that gain is counted. One that runs out of steps may have up to 50 meV left. The size correction (after Kumagai and Oba) uses a static permittivity of 7.3.", "Aligned by the mean electrostatic potential, HSE06's valence-band top lies 1.11 eV below r²SCAN's, and its conduction-band bottom 0.34 eV above r²SCAN's, whose gap is 7.58 eV with the supercell's settings. Unless it is said below, a deep level stays put while those edges move, so its depth changes by that edge's shift.", "The formation energies and levels are from single points in our DFT code with r²SCAN, at the same k-point, on the structures that VASP relaxed: the perfect cell's and the defect's at charges of +2, +1, 0, −1 and −2, and also as the trapped hole distorts it. The elements' energies are our DFT code's too, as the chemical potentials are. The structures, the spins, the orbitals that decide which states count and the relaxation that follows a capture are VASP's. So are r²SCAN's own gap and band edges above, and the energy by which the perfect crystal traps a carrier, which therefore compares only roughly with the energies here.", "At the level (−1/−2) the hole is localised on a pair of F that were 2.89 Å apart. Its energy is taken from the orbital that it empties, in the distorted cell with that orbital filled, since r²SCAN would spread it out, and moves with the valence-band top from r²SCAN to HSE06.", "At a charge of −2, it has 6 F at 2.01 to 2.08 Å, where Ga had 6 F at 1.90 Å. At a charge of +1, with three unpaired electrons and 96% of the atoms' spin on six F, it has 6 F at 1.85 Å, where Ga had 6 F at 1.90 Å. At a charge of −1 the defect has the localised hole. It is shared by two F, which close from 2.89 to 2.05 Å and hold 49% of its orbital each.", "At a charge of −1 the defect can capture an electron from the conduction-band bottom, which frees 4.84 eV. The atoms then move, by 3.7 amu^½ Å in mass-weighted distance, and give 2.78 eV to phonons, so the emission peaks at 2.06 eV. Of that relaxation, 0.66 eV is the correction for the cell's size, mostly for the ions' polarisation beyond it. The motion and its forces are only those within the cell. By the forces that set off that motion, the phonons' mean energy is 51 meV, and so the Huang–Rhys factor is 54. That makes the band 0.89 eV wide at half its height in the cold, and 1.02 eV at 300 K. The two states' parabolas cross 0.38 eV up, which is the classical barrier to capture without light. Any error in HSE06's gap passes into these energies. Stiff modes rule the phonons' mean energy, so the Huang–Rhys factor is a lower bound. The electron is taken from its band's edge, though by this method it first traps itself in this crystal, by 1.52 eV, which would lower the zero-phonon line by as much. In our tests in GaN, this method's emission peaks were 0.15 to 0.9 eV too low.", "At a charge of +1, but for the move of the valence-band top to HSE06's, holes are bound hardly more deeply than in the perfect crystal, if at all, and may lie on the host. So that charge isn't counted. By this method a hole also traps itself in the perfect crystal, by 1.59 eV, so no more than the rest of its depth binds it to the defect. Whether a charge more positive than −1 is stable isn't known, since that turns on an energy that this method can't give.", "These numbers aren't settled, and are only for information. With the Fermi level at the valence-band top, the formation energy came out at 1.13 eV at a charge of +1 and 2.80 eV at 0. Counted from the valence-band top, the runs put the level (+1/−1) at 1.11 eV.", "F₂ is taken as no richer than at 1000 K and 1 bar, and all else is at 0 K. With the Fermi level less than 5.69 eV below the conduction-band bottom its energy is below zero, so it would form until it had pushed the Fermi level back.", "The size correction reaches 1.7 eV, so the energy at a charge of −2 is less sure. Each charge's spin was chosen at a k-point that splits degenerate levels, and in PBEsol unless another came close there, so a higher one may be the true one. Only the nearest neighbours are listed, so longer bonds may be left out. HSE06 often makes so wide a gap too narrow, by a few tenths of an eV or, in the widest, by over 2 eV, so levels may lie further from one edge or both than is given, and one just inside the true gap may be missed. The edges' error also passes into the formation energies of charged states, and of those with a shallow or localised carrier."]}, "run_times": {"this_property": ["Our DFT code, r²SCAN single point, 8 runs: from 4 s (10 atoms, 4×4×4 k-mesh) to 1.9 min (60 atoms, 1 k-point, spin-polarised) on 4 vCPUs (Intel Xeon), summing to 5.3 min.", "Our DFT code, HSE06 single point (10 atoms, 4×4×4 k-mesh): 14 s on 16 vCPUs (Intel Xeon).", "Our DFT code, r²SCAN single point with band energies (10 atoms, 5×5×5 k-mesh, bands at 4 k-points): 8 s on 4 vCPUs (Intel Xeon).", "Our DFT code, r²SCAN DFPT Γ-point phonons, permittivity and Born charges with their ground state (10 atoms, 4×4×4 k-mesh, further k-points of its own for the field's response): 56 s on 4 vCPUs (Intel Xeon).", "pydefect, finite-size charge corrections, 26 runs: 2 to 3 s each on 4 vCPUs, summing to 60 s.", "Our DFT code, r²SCAN single point with band energies (10 atoms, 5×5×5 k-mesh, bands at 16 k-points): 5 s on 4 vCPUs (Intel Xeon).", "Its runs, timed or not, include those on the perfect crystal, and any on an element, but not those behind its hull of competing phases."]}}